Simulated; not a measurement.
{"formula": "Zr2RhSi", "space_group": "Amm2", "property": "optical response and colour of a metal", "method": {"name": "r²SCAN", "program": "dft", "known_error": "In our tests on 21 metals, its reflectance near 633 nm missed the measured one by 4 percentage points in the median, but by 19 to 28 in copper, TiN and AuAl₂, and in an earlier test by 38 in VN."}, "notes": ["The spectrum is that of independent particles, without local fields or spin–orbit coupling. The free electrons' damping isn't calculated, but taken as 0.1 eV. The transitions between bands are smeared by 0.1 eV, and their lifetimes, which would smooth peaks and dips, are left out.", "A reflectance is a flat surface's at normal incidence, and the colour is that of its mirror reflection in daylight. They and ε are means over polarisations. The film is free-standing and has that mean ε, and the sunlight is AM1.5G. The sphere is far smaller than the wavelength, and a value for a range is a mean over photon energy.", "The lowest plasmon is taken as the first energy at which ε₁ rises through zero with an ε₂ under 2, or under 5 if that zero is sharp. The strongest peak of energy loss can lie far higher. Over 8 eV ε₁ often grazes zero, so the plasmon can be many eV wide, and another zero could have counted. Its energy hasn't been tested against measurement."], "values": {"unscreened_plasma_energy_of_free_electrons_eV": 3.79, "least_unscreened_plasma_energy_over_polarisations_eV": 3.09, "polarisation_of_plasmon_and_onset": "along a", "lowest_plasmon_eV": 16.42, "interband_onset_eV": null, "reflectance_percent": {"450 nm": 49, "550 nm": 56, "633 nm": 58, "650 nm": 59}, "permittivity_at_633_nm": {"ε1": -2.5, "ε2": 25}, "interband_ε2": {"0.5 eV": 37, "0.75 eV": 37, "1 eV": 39, "1.25 eV": 38, "1.5 eV": 33, "2 eV": 24, "3 eV": 16, "5 eV": 9.4}, "plasmonic_quality_−ε1/ε2_at_633_nm": 0.1, "colour_CIELAB": {"L*": 80, "a*": -2, "b*": 6, "C*": 7}, "sunlight_absorbed_by_an_opaque_piece_percent": 42, "daylight_through_a_10_nm_film_percent": 21, "width_of_hyperbolic_range_eV": 0.0, "absorption_of_a_small_sphere_in_water_um2_per_um3": {"400 to 700 nm": 14, "700 to 1350 nm": 4.0}, "mean_interband_ε2_from_800_to_2500_nm": 37}, "structure": {"cell": {"a": 3.939, "b": 3.655, "c": 10.177}, "sites": [["Zr", "2a", 0, 0, 0], ["Zr", "2b", 0.5, 0, 0.2886], ["Rh", "2a", 0, 0, 0.7229], ["Si", "2b", 0.5, 0, 0.5633]], "relaxed_in": "r²SCAN", "starting_structure": "a calculated one from the Alexandria database"}, "ground_state": {"method": "r²SCAN", "program": "dft", "energy_above_hull_meV_per_atom": 82, "magnetic_order": "none"}, "notes_on_the_results": {"notes": ["The free electrons' plasma energy is 3.79 eV (4.2 along a, 4.0 along b and 3.1 along c). The plasmon is given for light polarised along a, where the crystal conducts best. That polarisation's ε₁ first rises through zero at 0.69 eV, but with an ε₂ of 41 that is too damped to count as a plasmon. The lowest zero that is sharp, or has little loss, is the plasmon at 16.42 eV.", "For light polarised along a, the ε₂ of the transitions between bands is already over 1 at 0.3 eV, the lowest energy that is looked at, so no onset is given. A clear window, in which it stays under 1 just above the plasmon, is looked for only where the plasmon lies under 5 eV.", "At 633 nm, by axis, ε is −3.6 + 29i along a, −6.1 + 27i along b and 2.2 + 18i along c. Depending on the polarisation, it reflects 62% along a, 63% along b and 50% along c, a contrast of 12 points by the unrounded values.", "The absorption of a small sphere of it in water has no strong, clear peak between 0.5 and 5 eV, but rises to 56 μm² per μm³ by 5 eV. The sphere's plasmon needs ε₁ near −3.5 and a small ε₂.", "From 2.64 eV to 3.14 eV, ε₁ is negative for one polarisation and positive for another, and that is the widest of several such stretches. But to count as hyperbolic it has to be larger in size than ε₂ in both, and no such range is 0.05 eV wide. Within that stretch it comes nearest at 2.71 eV, where ε is −1.6 + 16i along a, −0.74 + 15i along b and 1.4 + 13i along c."]}, "run_times": {"this_property": ["r²SCAN single point with independent-particle optics (4 atoms, 864 k-points, 432-point k-mesh for the optics, 62 bands, k·p interpolation between the k-points): 31 s on 4 vCPUs (AMD EPYC)."]}}